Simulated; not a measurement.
{"formula": "La4Cu2N", "space_group": "C2/m", "property": "orbital make-up of the electronic states", "method": {"name": "r²SCAN, with Löwdin's projections of the states", "program": "our DFT code", "known_error": "In our tests on 61 crystals, our DFT code and VASP agreed within 0.05 eV on a centre and 1 point on a share nine times in ten, but another choice of orbitals often changes a share by 10 to 60% of itself, and typically moves a centre by 0.1 eV, or by 0.3 for an early metal's d and 0.7 for a metal's p."}, "notes": ["Our DFT code projects the states on free atoms' orbitals, made orthogonal by Löwdin's method, and our own script averages over energy, so counts and shares are approximate.", "A shell's centre is the mean energy of the middle 80% of its filled states, over all its element's atoms, and its marks are the means around their 10% and 90% points. Its count includes its share of the bonds, so a formally empty shell has one too.", "What a shell has below the lowest energy that is counted, as in the 2s bands of N, O and F, is left out, so its count can be short.", "Energies are from the Fermi level, and states are counted down to −12 eV. A shell may have gaps between its marks, so its centre is a mean and needn't be a level. Weight in a distant band can pull a mark far out, and the centre too.", "Densities of states are of both spins, and are converged to about 5%, except beside narrow peaks and in dips. Those at the Fermi level are averaged over about 0.1 eV, so beside a steep edge they take in its tail.", "The rest of the states lies in shells that aren't named, such as most elements' outer s, or in no orbital, as between the atoms. Most metals' empty p shells aren't projected on, so their neighbours' counts and shares take in part of that weight.", "The d shell of La is wide enough to take in part of the neighbours' states, so its weight in the filled states and at the Fermi level can be too high.", "The f shell of La is empty in the free atom, so its count is mixed in from other states, and its weight in the filled states and at the Fermi level depends much on the projection."], "caution": "The crystal's structure or ground state is in some doubt; see the notes after the results.", "structure": {"cell": {"a": 13.309, "b": 3.873, "c": 8.34, "beta": 125.59}, "sites": [["La", "4i", 0.0876, 0, 0.3676], ["La", "4i", 0.3512, 0, 0.939], ["Cu", "4i", 0.3869, 0, 0.3362], ["N", "2a", 0, 0, 0]], "relaxed_in": "r²SCAN", "starting_structure": "a calculated one from the Alexandria database"}, "values": {"filled_shells": {"La 5d": {"electrons_per_atom": 2.1, "centre_eV": -1.66, "lower_mark_eV": -3.7, "upper_mark_eV": -0.2}, "La 4f": {"electrons_per_atom": 0.2, "centre_eV": -1.7, "lower_mark_eV": -3.4, "upper_mark_eV": -0.2}, "Cu 3d": {"electrons_per_atom": 9.7, "centre_eV": -3.13, "lower_mark_eV": -3.5, "upper_mark_eV": -2.7}, "N 2p": {"electrons_per_atom": 3.9, "centre_eV": -3.01, "lower_mark_eV": -3.6, "upper_mark_eV": -2.0}}, "states_at_the_fermi_level_per_eV_per_atom": 0.65, "mean_states_per_eV_per_atom_in_ranges_from_the_fermi_level": {"−1.5 to 0 eV": 0.64, "−0.3 to 0 eV": 0.7, "0 to 0.3 eV": 0.7, "0 to 1.5 eV": 0.96}, "shares_at_the_fermi_level_percent": {"La 5d": 70, "La 4f": 7, "Cu 3d": 3, "N 2p": 2, "the rest": 18}, "states_at_the_fermi_level_per_eV_per_atom_of_its_element": {"La 5d": 0.8, "La 4f": 0.076, "Cu 3d": 0.065, "N 2p": 0.11}}, "ground_state": {"method": "r²SCAN", "program": "our DFT code", "energy_above_hull_meV_per_atom": 34, "magnetic_order": "ferromagnetic", "kind_of_order_is_decided_in_this_method": false}, "notes_on_the_results": {"notes": ["Within 1.5 eV of the Fermi level the density of states, per eV and atom and averaged over about 0.1 eV, is highest (1.38) at +1.35 eV. Within 1.5 eV of the Fermi level it is lowest (0.13) at the lower end of that range.", "The remaining notes are on the crystal's structure and ground state.", "The magnetic order is undecided, since a rougher run with opposed spins, which are slight within the atomic spheres, ended near or below parallel spins and wasn't followed up. DFT often gives a metal weak moments that the real one lacks, so this one's may not be real."]}, "run_times": {"this_property": ["Our DFT code, r²SCAN single point with density of states (7 atoms, 10×10×10 k-mesh, 19×19×19 k-mesh for the density of states, spin-polarised): 3.9 min on 16 vCPUs (AMD EPYC)."]}}